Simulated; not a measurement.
{"formula": "CaAg2GeSe4", "space_group": "I222", "property": "piezoelectric response", "method": {"name": "r²SCAN+rVV10, from the Berry phases and stresses of strained cells, the Born charges and the vibrations at Γ, at 0 K, with the response to a field in r²SCAN", "program": "dft", "known_error": "In our tests of r²SCAN on three crystals like wurtzite, d₃₃ was 2 to 20% from the measured one, and a soft crystal's coefficients, or those whose electrons' and atoms' parts largely cancel, can be much further off."}, "notes": ["The coefficients are the independent ones of one domain, in Voigt's notation, with x along a and y in the plane of a and b. e is for a held strain, and d for a free crystal. Both change sign in the inverted crystal.", "The remaining notes are on the crystal's structure and ground state.", "r²SCAN+rVV10 puts Cu's and Ag's filled d levels too high, so such a compound's gap is typically 0.6 to 1.1 eV too narrow, and can close."], "caution": "Some of these results are doubtful; see the notes after them.", "structure": {"cell": {"a": 7.121, "b": 7.367, "c": 7.431}, "sites": [["Ag", "4g", 0, 0.2997, 0], ["Ca", "2b", 0.5, 0, 0], ["Ge", "2c", 0, 0, 0.5], ["Se", "8k", 0.191, 0.1847, 0.3157]], "relaxed_in": "r²SCAN+rVV10", "starting_structure": "a calculated one, made by putting other elements into a structure from the Materials Project or the Crystallography Open Database and relaxing it with the learned potential PET-OMat"}, "values": {"largest_longitudinal_e_C_per_m2": null, "largest_longitudinal_d_pC_per_N": null, "largest_shear_d_pC_per_N": null, "size_of_hydrostatic_d_pC_per_N": null, "largest_longitudinal_g_mV_m_per_N": null, "largest_thickness_coupling_k2_percent": null, "largest_shear_thickness_coupling_k2_percent": null, "largest_clamped_film_e31f_C_per_m2": null, "largest_harvesting_figure_GPa": null, "e_C_per_m2": null, "d_pC_per_N": null}, "ground_state": {"method": "r²SCAN+rVV10", "program": "dft", "energy_above_hull_meV_per_atom": 45, "magnetic_order": "none"}, "notes_on_the_results": {"notes": ["The numbers that follow are only as calculated, and are too unsure to count as results. In r²SCAN+rVV10 the least direct gap is only 0.18 eV, under our limit of 0.3 eV, below which the response to a field may not be converged.", "Piezoelectric stress coefficients, with x along a and y in the plane of a and b: e₁₄ = 0.58, e₂₅ = 0.18 and e₃₆ = 0.67 C/m². Strain coefficients, for a free crystal, as calculated but too unsure to count: d₁₄ = 72.5, d₂₅ = 14.9 and d₃₆ = 68.8 pC/N.", "Elastic constants, with the atoms free and no field: C₁₁ = 95.6, C₁₂ = 31.2, C₁₃ = 44.0, C₂₂ = 59.5, C₂₃ = 29.1, C₃₃ = 41.1, C₄₄ = 8.0, C₅₅ = 12.1 and C₆₆ = 9.7 GPa.", "The longitudinal e is largest in size along (x, y, z) = (0.58, 0.58, 0.58), at +0.55 C/m². Of that, +0.26 comes from the electrons with the atoms held, and +0.29 from the atoms' shifts, to which the vibration at 106 cm⁻¹ (42% Se, 35% Ca and 16% Ag, by kinetic energy) gives +0.17.", "A plate's most nearly longitudinal thickness vibration has a coupling k² of up to 3.5%, with the plate's normal along (x, y, z) = (0.48, 0.64, 0.60). Along it, the static permittivity with the cell held is 15.7, and the stiffness against stretching is 55 GPa. A shear thickness vibration's k² is up to 21.3%, with the normal along (x, y, z) = (0.70, 0.00, 0.71). Its motion is along (x, y, z) = (0.00, 1.00, 0.00), with an e of 0.62 C/m² in size and a stiffness at zero field of 8.8 GPa. The static permittivity along that normal is 18.3.", "In a film that its substrate holds in the plane, the transverse coefficient e₃₁,f, which is the charge on its faces for a stretch in the plane, is up to 0.86 C/m² in size, with the film's normal along (x, y, z) = (0.51, 0.51, 0.69). With that normal, e₃₁,f is −0.86 C/m² for a stretch along (x, y, z) = (−0.55, 0.81, −0.19), against −0.39 for one across that. Of the −0.86, −0.36 comes from the electrons with the atoms held, and −0.50 from the atoms' shifts, to which the vibration at 121 cm⁻¹ (61% Se and 33% Ca, by kinetic energy) gives −0.33. The harvesting figure e₃₁,f²/ε is up to 4.8 GPa, with the normal along (x, y, z) = (0.55, 0.55, 0.63), where e₃₁,f is 0.85 C/m² in size and the film's relative permittivity is 17.3.", "In size, the largest longitudinal d is 30.1 pC/N, along (x, y, z) = (0.58, 0.58, 0.58). The largest voltage coefficient g of a plate with electrodes on its faces, which is d over the free crystal's permittivity, both along its normal, is 180 mV m/N, along (x, y, z) = (0.55, 0.66, 0.52). The largest shear coefficient of any cut is 72.5 pC/N in size, with the field along a, and the shear in the plane normal to the field. The crystal isn't polar, so an equal pressure on all sides gives no polarisation."]}, "run_times": {"this_property": ["r²SCAN+rVV10 finite-difference Γ-point phonons with their ground state (8 atoms, 192 k-points): 7.0 min on 4 vCPUs (Intel Xeon 6975P-C).", "r²SCAN DFPT permittivity and Born charges with their ground state (8 atoms, 192 k-points, further k-points of its own for the field's response): 9.0 min on 4 vCPUs (Intel Xeon Platinum 8259CL).", "r²SCAN+rVV10 single point with Berry-phase polarisation (8 atoms, 7×7×7 k-mesh): 50 s on 4 vCPUs (Intel Xeon).", "r²SCAN+rVV10 single point with Berry-phase polarisation, 6 runs (8 atoms, 7×7×7 k-mesh): 8 to 26 s each on 16 vCPUs, summing to 2.0 min.", "Together these used 1.7 vCPU-hours."]}}